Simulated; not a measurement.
{"material": "amorphous Si₇₈Y₂₂ oxynitride with 73% N", "family": "silicate glasses and oxynitrides", "design": {"base": "Si", "second": "Y", "second_percent": 22, "third": null, "third_percent": 0, "fourth": null, "fourth_percent": 0, "nitrogen": 73}, "nominal_atomic_percent": {"N": 42.39, "O": 15.68, "Si": 32.71, "Y": 9.23}, "method": "One cell of this glass, which learned potentials quenched from the melt and DFT then relaxed. One cell's values scatter about the glass's. Springs kept the hot anions from pairing. So fast a quench leaves more disorder than a real glass has, and the composition may really crystallise or unmix. VASP then calculated the cells in r²SCAN+rVV10 at one k-point, without spin. A cell counts as relaxed if no force is over 0.15 eV/Å. A learned potential proposes how the ions follow a strain or a field, and directions in which it slides are pinned. That can leave one cell's modulus a fifth too high. The moduli are Voigt's averages, an upper bound. Neighbours are counted within 1.32 times the cation's usual distance to its three nearest anions, and their means are over the cations. The mean bond length averages each kind of bond's median. The formation energy is from the elements' crystals and molecules, whose runs had their own cutoff and k-meshes, with no correction. The electrons' responses are plain r²SCAN's. The spectrum is of independent electrons on a finer mesh, with the empty bands raised by HSE06's shift. Tauc's line is fitted where α is 30,000 to 200,000 per cm, and no gap is given where it ends well below the cells' lowest transitions. The index is at 633 nm, from ε∞ in a finite field, with that spectrum's dispersion.", "check_against_measurements": {"summary": "Against measurements on dense films and bulk glasses of oxides and oxynitrides, this method's mean error, and its root-mean-square error in a change, were: density 1% low and 5% (45 cases); Young's modulus 18% low and 21% (29 cases); index 1% high and 3% (34 cases); dielectric constant κ 3% low and 37% (76 cases); Tauc gap 13% low and 23% (31 cases, and 1 with no value). Over amorphous materials of all sorts, they were 1% high and 2% for 50 bond lengths, and 1% high and 13% for 53 coordination numbers. No formation energy or thermal conductivity was compared.", "properties": {"density": {"bar": "met", "least_change_taken_as_resolved": "12%"}, "Young's modulus": {"bar": "missed, with an error in a change of 21% (23% among films), against a bar of 11% and 64% for predicting no change", "least_change_taken_as_resolved": "26%"}, "refractive index": {"bar": "missed, with an error in a change of 4.1% among films, against a bar of 3.5% and 19% for predicting no change", "least_change_taken_as_resolved": "7%"}, "dielectric constant κ": {"bar": "missed, with an error in a change of 37% (45% among films), against a bar of 15% and 90% for predicting no change", "least_change_taken_as_resolved": "45%"}, "Tauc gap": {"bar": "missed, with an error in a change of 23%, against a bar of 9% and 39% for predicting no change", "least_change_taken_as_resolved": "26%"}, "mean bond length": {"bar": "missed, with an error in a change of 2.7% among films, against a bar of 2% and 22% for predicting no change", "least_change_taken_as_resolved": "4%"}, "mean coordination number": {"bar": "missed, with an error in a change of 13% (15% among films), against a bar of 10% and 69% for predicting no change", "least_change_taken_as_resolved": "17%"}}}, "atoms_in_the_cell": {"N": 43, "O": 15, "Si": 33, "Y": 9}, "density_g_per_cm3": 3.387, "youngs_modulus_gpa": 161.122, "mean_coordination": 4.5, "mean_bond_length_angstrom": 1.937, "formation_energy_ev_per_atom": -1.693, "bulk_modulus_gpa": 123.965, "shear_modulus_gpa": 62.773, "failures": [], "structure_from_the_learned_potential": {"cubic_cell_side_angstrom": 10.803, "positions_angstrom": {"N": [[0.532, 7.387, 4.533], [6.703, 6.176, 10.147], [7.812, 4.179, 1.513], [0.422, 6.359, 1.862], [2.33, 5.782, 5.556], [5.016, 7.863, 3.426], [7.768, 4.941, 6.392], [8.062, 8.674, 3.048], [7.082, 6.592, 2.167], [2.889, 10.258, 0.138], [7.872, 9.024, 7.029], [10.371, 5.25, 6.377], [5.822, 7.812, 8.249], [6.949, 8.949, 0.39], [1.471, 7.266, 7.21], [1.134, 7.166, 10.136], [6.669, 2.948, 8.675], [3.671, 10.421, 8.285], [3.642, 2.299, 1.247], [1.532, 0.998, 2.135], [9.263, 7.666, 0.441], [7.638, 0.043, 4.826], [9.994, 8.041, 8.127], [3.773, 3.368, 9.514], [1.526, 4.671, 8.256], [1.763, 1.38, 9.873], [3.76, 6.11, 9.26], [5.177, 4.522, 1.04], [0.888, 4.377, 3.28], [9.205, 5.595, 3.951], [3.442, 7.667, 0.797], [3.044, 8.889, 5.42], [6.569, 4.791, 3.99], [3.978, 3.839, 4.282], [0.758, 9.084, 1.365], [7.297, 0.296, 2.322], [7.661, 0.975, 10.49], [6.961, 7.395, 5.284], [2.552, 5.018, 0.764], [1.049, 9.675, 8.611], [9.471, 1.971, 9.06], [10.068, 0.059, 3.292], [5.761, 2.067, 3.523]], "O": [[4.94, 5.853, 5.683], [10.173, 0.679, 0.799], [9.3, 3.029, 4.755], [5.705, 5.135, 7.866], [2.926, 9.44, 2.792], [9.808, 10.633, 6.792], [5.38, 0.257, 0.418], [0.192, 3.631, 0.817], [3.647, 3.938, 7.019], [9.322, 10.125, 9.454], [7.42, 0.817, 7.508], [5.325, 9.617, 6.291], [3.592, 0.831, 5.945], [4.882, 10.529, 3.845], [5.947, 3.09, 6.109]], "Si": [[7.787, 1.748, 8.838], [7.891, 5.153, 2.903], [0.09, 7.601, 0.749], [6.678, 7.761, 3.585], [10.213, 9.755, 8.125], [2.697, 6.517, 10.581], [2.257, 10.656, 9.297], [0.152, 6.004, 3.556], [0.267, 10.629, 1.972], [5.494, 6.298, 8.959], [6.551, 5.758, 5.427], [2.489, 9.025, 1.282], [4.013, 9.089, 3.934], [6.687, 5.296, 0.751], [3.754, 10.108, 6.559], [0.833, 7.918, 8.61], [8.157, 10.582, 6.477], [1.034, 4.777, 1.615], [8.518, 10.326, 3.384], [1.124, 5.56, 6.882], [3.756, 3.763, 0.358], [2.464, 1.155, 0.661], [9.352, 0.758, 10.25], [9.248, 4.485, 5.421], [7.976, 7.997, 1.418], [6.344, 8.428, 6.747], [3.186, 4.59, 8.528], [3.661, 4.824, 5.617], [1.918, 7.518, 5.562], [5.638, 3.413, 4.47], [6.719, 3.979, 7.371], [6.342, 0.524, 3.778], [6.897, 10.595, 0.709]], "Y": [[9.484, 7.4, 5.94], [6.166, 2.393, 1.231], [8.048, 7.983, 9.293], [4.557, 1.963, 7.856], [4.182, 5.885, 2.563], [3.345, 1.682, 3.581], [0.478, 3.15, 9.497], [4.786, 9.16, 10.135], [10.338, 2.542, 2.858]]}}, "structure_relaxed_by_dft": {"cubic_cell_side_angstrom": 10.8, "positions_angstrom": {"N": [[0.538, 7.387, 4.525], [6.682, 6.202, 10.166], [7.809, 4.182, 1.512], [0.418, 6.346, 1.85], [2.33, 5.779, 5.54], [4.996, 7.847, 3.419], [7.782, 4.931, 6.375], [8.056, 8.665, 3.057], [7.083, 6.594, 2.166], [2.883, 10.261, 0.135], [7.864, 9.027, 7.019], [10.378, 5.254, 6.39], [5.821, 7.826, 8.25], [6.948, 8.955, 0.404], [1.515, 7.251, 7.22], [1.12, 7.161, 10.121], [6.706, 2.982, 8.683], [3.67, 10.425, 8.277], [3.636, 2.298, 1.248], [1.519, 0.995, 2.127], [9.26, 7.661, 0.437], [7.635, 0.048, 4.829], [9.997, 8.051, 8.089], [3.804, 3.363, 9.504], [1.545, 4.647, 8.247], [1.751, 1.388, 9.87], [3.76, 6.107, 9.249], [5.159, 4.532, 1.066], [0.902, 4.382, 3.279], [9.213, 5.594, 3.957], [3.417, 7.659, 0.804], [3.036, 8.901, 5.415], [6.573, 4.786, 3.992], [3.978, 3.827, 4.274], [0.756, 9.073, 1.362], [7.303, 0.304, 2.323], [7.652, 0.979, 10.483], [6.952, 7.392, 5.281], [2.542, 5.004, 0.736], [1.054, 9.674, 8.594], [9.478, 1.959, 9.065], [10.076, 0.023, 3.325], [5.762, 2.067, 3.523]], "O": [[4.938, 5.837, 5.672], [10.124, 0.657, 0.839], [9.339, 3.024, 4.754], [5.733, 5.159, 7.855], [2.922, 9.45, 2.789], [9.79, 10.658, 6.796], [5.367, 0.264, 0.406], [0.194, 3.601, 0.831], [3.658, 3.93, 7.009], [9.332, 10.115, 9.461], [7.382, 0.811, 7.523], [5.324, 9.621, 6.277], [3.604, 0.844, 5.934], [4.89, 10.52, 3.83], [5.953, 3.08, 6.111]], "Si": [[7.789, 1.756, 8.841], [7.894, 5.153, 2.909], [0.089, 7.594, 0.742], [6.661, 7.755, 3.579], [10.217, 9.766, 8.115], [2.687, 6.513, 10.562], [2.254, 10.66, 9.294], [0.16, 6.004, 3.548], [0.264, 10.607, 1.99], [5.492, 6.306, 8.959], [6.55, 5.753, 5.43], [2.481, 9.028, 1.278], [4.009, 9.091, 3.931], [6.671, 5.308, 0.769], [3.75, 10.106, 6.554], [0.834, 7.915, 8.59], [8.138, 10.588, 6.481], [1.04, 4.767, 1.611], [8.514, 10.318, 3.388], [1.138, 5.552, 6.888], [3.757, 3.755, 0.35], [2.454, 1.16, 0.661], [9.346, 0.754, 10.258], [9.268, 4.486, 5.423], [7.977, 7.996, 1.42], [6.334, 8.43, 6.742], [3.202, 4.581, 8.522], [3.653, 4.814, 5.605], [1.918, 7.517, 5.564], [5.638, 3.411, 4.473], [6.733, 3.987, 7.365], [6.345, 0.528, 3.778], [6.89, 10.601, 0.709]], "Y": [[9.447, 7.415, 5.896], [6.167, 2.4, 1.242], [8.055, 7.993, 9.286], [4.567, 1.949, 7.843], [4.123, 5.866, 2.593], [3.339, 1.656, 3.597], [0.462, 3.162, 9.493], [4.778, 9.156, 10.146], [10.338, 2.525, 2.849]]}}, "run_times": ["melt and quench on the learned potential PET-MAD-S 1.6 (with VASP's single points, to correct its pressure), 6 runs (98 to 100 atoms): 5,236 to 7,426 s each on 4 vCPUs (AMD EPYC).", "r²SCAN+rVV10 relaxation in VASP, 6 runs (98 to 100 atoms): 267 to 1,134 s each on 16 vCPUs (AMD EPYC).", "r²SCAN response to a field in VASP, 4 runs (98 to 100 atoms): 1,312 to 1,341 s each on 16 vCPUs (AMD EPYC, Intel Xeon).", "r²SCAN+rVV10 force constants in VASP, 4 runs (98 to 100 atoms): 573 to 647 s each on 16 vCPUs (AMD EPYC, Intel Xeon).", "r²SCAN+rVV10 elastic constants in VASP, 6 runs (98 to 100 atoms): 374 to 978 s each on 16 vCPUs (AMD EPYC, Intel Xeon).", "HSE06 levels in VASP, 4 runs (98 to 100 atoms): 134 to 169 s each on 16 vCPUs (AMD EPYC).", "r²SCAN optical spectrum in VASP, 4 runs (98 to 100 atoms): 539 to 708 s each on 16 vCPUs (AMD EPYC)."]}